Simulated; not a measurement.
{"formula": "V2Cr2C3", "space_group": "C2/m", "property": "altermagnetism and spin splitting", "method": {"name": "r²SCAN", "program": "dft", "known_error": "Its classing of a given order agreed with a second analysis for all 137 antiferromagnets in our tests, so it is as sure as the calculated order and structure."}, "notes": ["In the calculated order, spins are opposed in all of the Cr–Cr pairs at 2.72 Å and in none at 2.91 Å. The real crystal's pattern can be another.", "The remaining notes are on the crystal's structure and ground state.", "r²SCAN puts the magnetic metals Cr, Fe and Co too low in energy beside many of their compounds, so one that has been made can seem unstable, most of all where that element is among its competing phases.", "r²SCAN can give a metal moments that are too large, or that the real one lacks, and can choose the wrong order."], "values": {"is_altermagnet": false, "largest_spin_moment_within_a_sphere_μB": 1.39}, "structure": {"cell": {"a": 9.63, "b": 2.913, "c": 5.001, "beta": 101.41}, "sites": [["V", "4i", 0.3754, 0, 0.1123], ["Cr", "4i", 0.1389, 0, 0.3634], ["C", "2a", 0, 0, 0], ["C", "4i", 0.2479, 0, 0.7474]], "relaxed_in": "r²SCAN", "starting_structure": "a calculated one from the Alexandria database"}, "ground_state": {"method": "r²SCAN", "program": "dft", "energy_above_hull_meV_per_atom": 37, "magnetic_order": "antiferromagnetic"}, "notes_on_the_results": {"notes": ["It isn't an altermagnet, since an inversion takes one spin's atoms to the other's, which makes the two spins' bands the same at every k-point. None of the orders that were searched is one."]}}